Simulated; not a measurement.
{"series": "Grain boundaries in Os (hcp): symmetric tilt about [0001]", "what_changes": "the tilt angle, which is 0° on (11-20)", "about": "These values are gathered from the members' own records, and the series may have further members that aren't given here. A pair of members is compared in the methods that have both. The methods disagree on it if two put it in opposite orders, each by more than any stated margin, and it's otherwise too close to tell if one is within that margin. Signs are counted likewise. A percentage is null where the mean size is within the margin. Agreement between methods doesn't show that they're right.", "quantities": [{"quantity": "the boundary's energy, in J/m²", "methods_and_checks": ["DFT at 0 K in the DFT code, on the lowest form that a search with potentials found, but for any that was set aside. r²SCAN relaxed it, and PBEsol and RPBE are single points, scaled to their own bulk volumes. The parted faces keep the boundary's repeat, with no larger reconstruction, and may keep part of the boundary. This sort missed its lab check, of clean boundaries in metals. The median of three of our higher-energy boundaries stood for a polycrystal. The energies were measured hot, and ours are at 0 K. Works of separation are unchecked."], "members": [{"member": "21.8°, Σ7 (21-30)[0001] symmetric tilt boundary", "r²SCAN": 2.336, "PBEsol": 2.471, "RPBE": 2.166}, {"member": "32.2°, Σ13 (31-40)[0001] symmetric tilt boundary", "r²SCAN": 2.424, "PBEsol": 2.53, "RPBE": 2.226}], "agreement": {"margin": 0.02, "all methods": {"on_each_member's_sign": {"agree": 2, "disagree": 0}, "on_each_pair's_order": {"agree": 1, "disagree": 0}}, "PBEsol against r²SCAN": {"on_each_member's_sign": {"agree": 2, "disagree": 0}, "on_each_pair's_order": {"agree": 1, "disagree": 0}, "mean_difference": 0.121, "mean_absolute_difference_as_percent_of_the_mean_size": 5.1, "mean_absolute_difference_in_changes_between_members_as_percent_of_their_mean_size": 33.0}, "RPBE against r²SCAN": {"on_each_member's_sign": {"agree": 2, "disagree": 0}, "on_each_pair's_order": {"agree": 1, "disagree": 0}, "mean_difference": -0.184, "mean_absolute_difference_as_percent_of_the_mean_size": 7.7, "mean_absolute_difference_in_changes_between_members_as_percent_of_their_mean_size": 31.8}}}, {"quantity": "the work of separation, in J/m²", "methods_and_checks": ["DFT at 0 K in the DFT code, on the lowest form that a search with potentials found, but for any that was set aside. r²SCAN relaxed it, and PBEsol and RPBE are single points, scaled to their own bulk volumes. The parted faces keep the boundary's repeat, with no larger reconstruction, and may keep part of the boundary. This sort missed its lab check, of clean boundaries in metals. The median of three of our higher-energy boundaries stood for a polycrystal. The energies were measured hot, and ours are at 0 K. Works of separation are unchecked."], "members": [{"member": "21.8°, Σ7 (21-30)[0001] symmetric tilt boundary", "r²SCAN": 6.14, "PBEsol": 6.48, "RPBE": 5.31}, {"member": "32.2°, Σ13 (31-40)[0001] symmetric tilt boundary", "r²SCAN": 5.98, "PBEsol": 6.31, "RPBE": 5.12}], "agreement": {"margin": 0.04, "all methods": {"on_each_member's_sign": {"agree": 2, "disagree": 0}, "on_each_pair's_order": {"agree": 1, "disagree": 0}}, "PBEsol against r²SCAN": {"on_each_member's_sign": {"agree": 2, "disagree": 0}, "on_each_pair's_order": {"agree": 1, "disagree": 0}, "mean_difference": 0.335, "mean_absolute_difference_as_percent_of_the_mean_size": 5.5, "mean_absolute_difference_in_changes_between_members_as_percent_of_their_mean_size": 6.3}, "RPBE against r²SCAN": {"on_each_member's_sign": {"agree": 2, "disagree": 0}, "on_each_pair's_order": {"agree": 1, "disagree": 0}, "mean_difference": -0.845, "mean_absolute_difference_as_percent_of_the_mean_size": 13.9, "mean_absolute_difference_in_changes_between_members_as_percent_of_their_mean_size": 18.8}}}, {"quantity": "the excess volume, in Å³/Å²", "methods_and_checks": ["DFT at 0 K in the DFT code, on the lowest form that a search with potentials found, but for any that was set aside. r²SCAN relaxed it, and PBEsol and RPBE are single points, scaled to their own bulk volumes. The parted faces keep the boundary's repeat, with no larger reconstruction, and may keep part of the boundary. This sort missed its lab check, of clean boundaries in metals. The median of three of our higher-energy boundaries stood for a polycrystal. The energies were measured hot, and ours are at 0 K. Works of separation are unchecked."], "members": [{"member": "21.8°, Σ7 (21-30)[0001] symmetric tilt boundary", "r²SCAN": 0.27}, {"member": "32.2°, Σ13 (31-40)[0001] symmetric tilt boundary", "r²SCAN": 0.35}]}]}